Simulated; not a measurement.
{"subject": "Diffusion of one W adatom on bare cubic TaN(100), distorted", "series": ["Adatoms on bare cubic TaN(100), distorted, in which the adatom changes", "W adatoms on bare faces of compounds and semiconductors, in which the substrate changes"], "substrate": "The cell has Ta₄₈N₄₈ and one adatom, in 12.41 × 12.41 Å at 90°, and is 20.4 Å high. The slab was cut from the bulk crystal, with 3 atomic layers. The lowest is held at the bulk's places. The best arrangements from annealing with the learned potential PET-MAD-S were at most 0.01 eV lower in DFT. Its lattice constants are r²SCAN+rVV10's. Real cubic TaN has vacancies. This perfect, thin slab distorts, which in r²SCAN+rVV10 lifts one top N in four and lowers the energy by about 0.17 eV for each top Ta. That pattern is this cell's, not a measured one, and another functional or an adsorbate can change it. The clean slab was relaxed in each semilocal method, also from one random shake, which found nothing lower by over 0.02 eV.", "method": {"rev-vdW-DF2": "Plane-wave PAW in the DFT code, with a cutoff of 510 eV (the middle of a smooth one), 3 × 3 k-points centred on Γ, Gaussian smearing of 0.15 eV extrapolated to zero, and a dipole correction. Spin is collinear, with a free moment. Each site and saddle is converged to 0.03 eV/Å on DFT's own forces, and each saddle's DFT curvature along its path is negative or nearly zero, unless a doubt says otherwise. Forces had an SCF tolerance of 1e-6 eV an atom, which is looser than the default. Each energy had the default, and the program's search for lower electronic states. In a magnetic slab that search keeps the order of the slab's moments.", "r²SCAN+rVV10": "Converged in the same way in the same cell, with a cutoff of 510 eV. Its points began at rev-vdW-DF2's, and it had no search of its own for other sites or paths.", "RPBE": "Converged in the same way in the same cell, with a cutoff of 510 eV. Its points began at rev-vdW-DF2's, and it had no search of its own for other sites or paths.", "search": "The learned potential PET-MAD-S v1.6.0 and then PET-OMAD-S v1.0.0, corrected to this case's 119 rev-vdW-DF2 points, proposed the structures. From 21 unlike places it found 8 sites and traced 8 paths between sites. Exchange with the surface's atoms isn't covered. Every energy here is DFT's, but which sites a saddle joins, and the stability of each point in other directions, rest on that corrected potential.", "left_out": "The energies have no zero-point or thermal part, and no spin–orbit coupling. The cell is neutral, and the surface has no defects but those named."}, "known_errors": ["Against 87 measured barriers on flat faces, mostly of metals, r²SCAN+rVV10's median error is 26% (0.08 eV), more often too high than too low, which misses our mark of 20%. Between cases that share an adatom or a substrate and differ by over 0.1 eV, it has the right order in 169 of 186 pairs, with a mean error of 47% of the mean difference. The measurements have errors too, and those of different laboratories sometimes differ severalfold. Only 9 of them aren't on metals (Ge(001), Si(001), TiO2(110), graphene), and there the median error is 31% (0.09 eV), or 26% in PBEsol.", "Against 26 measured adsorption energies of metal atoms, nearly all on metals, r²SCAN+rVV10's median error is 26% (0.53 eV; always guessing the measured median gives 15%), and it binds too strongly in 21. That misses our mark of 10%.", "A harder search from other starts, begun on another potential, was made for 19 random cases of this sort (4 slower ones, on the less symmetric faces above all, had not ended, and may do worse). It changed 1 of 18 barriers by over 0.03 eV (+0.12 eV), and 3 more had a value in only one of the searches. Rearranged structures are only met by chance, and it met one over 0.1 eV below the usual search's lowest in 4 of those cases. In one its lowest site was 0.1 eV (3%) lower.", "Thicker or wider slabs of this sort weren't tried with an adatom."], "meanings": "An adsorption energy is from the clean slab and the free atom, and is negative where the atom binds. A barrier for hopping is the highest saddle on the lowest route that was found from the adatom's lowest site to a copy of it, less that site's energy. A structure counts as rearranged, and not as a site, if an atom of the slab has left its place, or if the adatom lies over 2 Å below where it would touch the slab from above (by covalent radii).", "doubts": ["Some of these results are doubtful; see the notes after them."], "energies_eV": {"adsorption energy": {"rev-vdW-DF2": -5.552, "r²SCAN+rVV10": -5.156, "RPBE": -4.901}, "adsorption energy in the rearranged structure": {"rev-vdW-DF2": -6.257}}, "not_found": ["rev-vdW-DF2 has no barrier for hopping in the easiest direction, as the paths that were tried lead down into a rearranged structure."], "agreement_between_methods": ["The adsorption energy spans 0.651 eV among these 3 methods, or 13% of their mean size.", "They agree on the sign of each energy that more than one of them gives."], "sites_and_saddles_in_rev-vdW-DF2": {"lowest site": {"nearest_neighbours_A": "2 N at 1.96, 1 Ta at 2.49, 1 Ta at 2.59", "height_over_the_clean_slab's_outermost_atom_A": 1.52, "most_displaced_atom_of_the_slab": "N, by 1.39 Å, with its neighbours 1 W at 1.96, 1 Ta at 2.02, 1 Ta at 2.20 Å", "adatom's_Bader_charge_e": 0.58, "adatom's_Hirshfeld_moment_muB": 0.0, "change_in_the_work_function_eV": 0.09, "atoms_around_the_adatom_A": "W 0.00 0.00 0.00; N -0.79 -1.67 -0.66; N 0.65 1.79 -0.48; Ta 1.46 0.39 -1.98; Ta -1.77 0.16 -1.88; Ta 1.02 -2.52 -1.81; N 2.91 -1.26 -1.86; Ta -1.82 -2.81 -1.96; Ta 1.15 3.25 -1.79; N 3.03 1.91 -1.96; N -3.42 -1.27 -1.84; Ta -0.30 -1.22 -3.96"}, "other site 1": {"energy_over_the_lowest_site_eV": 0.288, "nearest_neighbours_A": "1 N at 1.86, 1 Ta at 2.51, 1 Ta at 2.73, 1 Ta at 2.82", "height_over_the_clean_slab's_outermost_atom_A": 1.68, "most_displaced_atom_of_the_slab": "N, by 1.33 Å, with its neighbours 1 W at 1.86, 1 Ta at 1.96, 1 Ta at 2.28 Å", "adatom's_Bader_charge_e": 0.07, "adatom's_Hirshfeld_moment_muB": 0.0, "change_in_the_work_function_eV": -0.1, "atoms_around_the_adatom_A": "W 0.00 0.00 0.00; N -1.24 -1.12 -0.81; Ta 1.03 1.05 -2.03; Ta 0.67 -1.87 -1.87; Ta -1.92 0.76 -1.91; N -0.62 2.59 -1.95; N 2.58 -0.57 -2.07; Ta -2.22 -2.14 -2.18; Ta -0.63 -0.55 -4.05; N 2.55 2.61 -2.04"}, "other site 2": {"energy_over_the_lowest_site_eV": 0.292, "nearest_neighbours_A": "1 N at 1.86, 1 Ta at 2.51, 1 Ta at 2.75, 1 Ta at 2.79", "height_over_the_clean_slab's_outermost_atom_A": 1.68, "most_displaced_atom_of_the_slab": "N, by 1.25 Å, with its neighbours 1 W at 1.86, 1 Ta at 1.97, 1 Ta at 2.29, 1 Ta at 2.30 Å", "adatom's_Bader_charge_e": 0.07, "adatom's_Hirshfeld_moment_muB": 0.0, "change_in_the_work_function_eV": -0.1, "atoms_around_the_adatom_A": "W 0.00 0.00 0.00; N 1.22 1.15 -0.81; Ta -1.05 -1.04 -2.03; Ta -0.68 1.89 -1.88; Ta 1.90 -0.75 -1.90; N 0.61 -2.58 -1.96; N -2.59 0.58 -2.06; Ta 2.21 2.15 -2.18; Ta 0.62 0.56 -4.05; N -2.57 -2.60 -2.04"}, "rearranged structure": {"energy_over_the_lowest_site_eV": -0.705, "nearest_neighbours_A": "1 N at 1.87, 2 Ta at 2.54", "height_over_the_clean_slab's_outermost_atom_A": 1.45, "most_displaced_atom_of_the_slab": "N, by 1.67 Å, with its neighbours 1 W at 1.87, 2 Ta at 2.05 Å", "adatom's_Bader_charge_e": 0.12, "adatom's_Hirshfeld_moment_muB": 0.0, "change_in_the_work_function_eV": -0.01, "atoms_around_the_adatom_A": "W 0.00 0.00 0.00; N -1.85 0.00 -0.31; Ta 0.93 -1.53 -1.80; Ta 0.93 1.53 -1.80; Ta -2.03 -1.45 -1.75; Ta -2.03 1.45 -1.75; N 2.62 0.00 -1.82; N -0.59 3.15 -1.67; N -0.59 -3.15 -1.67; Ta -0.55 0.00 -3.79"}}, "clean_surface": {"work_function_eV": {"rev-vdW-DF2": 3.69, "r²SCAN+rVV10": 3.33, "RPBE": 3.24}, "top_layer's_d_band_centre_from_the_Fermi_level_eV": {"rev-vdW-DF2": {"Ta": 0.46}}, "largest_Hirshfeld_moment_of_an_atom_muB": {"rev-vdW-DF2": 0.0, "r²SCAN+rVV10": 0.34, "RPBE": 0.0}}, "free_atom": {"moment_muB": {"rev-vdW-DF2": 6.0, "r²SCAN+rVV10": 6.0, "RPBE": 6.0}, "note": "Each is that method's lowest state, while the real atom has 4 unpaired electrons (by ASE's table)."}, "notes_on_the_results": {"doubts": ["The search met a structure in which the atom has gone beneath the surface, or displaced or reacted with its atoms, and which is 0.70 eV lower in rev-vdW-DF2. So any barriers are those of a metastable adatom, and the barrier to that structure, which wasn't calculated, may be lower.", "The clean slab is magnetic in r²SCAN+rVV10 (up to 0.34 μB on an atom), but not in rev-vdW-DF2 and RPBE. That magnetism may be an error of the functional, which its values then carry."]}, "run_times": ["r²SCAN+rVV10 relaxation of a clean slab (96 atoms): 7,028 s on 16 vCPUs (AMD EPYC).", "rev-vdW-DF2 relaxation of a clean slab, 2 runs (96 atoms): 578 to 790 s each on 16 vCPUs (AMD EPYC).", "search for sites and paths on the learned potential PET-MAD-S v1.6.0 (97 atoms): 857 s on 8 vCPUs (AMD EPYC).", "rev-vdW-DF2 single points that steer the search in the DFT code, 26 runs (97 atoms): 291 to 498 s each on 16 vCPUs (AMD EPYC).", "search for sites and paths on the learned potential PET-OMAD-S v1.0.0, corrected to the DFT points so far, 6 runs (97 atoms): 543 to 1,990 s each on 8 vCPUs (AMD EPYC, Intel Xeon).", "rev-vdW-DF2 points that settle a minimum, and its search for lower states, in the DFT code, 2 runs (97 atoms): 864 to 1,221 s each on 32 vCPUs (AMD EPYC).", "rev-vdW-DF2 points that settle a saddle, and its search for lower states, in the DFT code (97 atoms): 2,747 s on 16 vCPUs (AMD EPYC).", "rev-vdW-DF2 points that settle a saddle, and its search for lower states, in the DFT code (97 atoms): 721 s on 32 vCPUs (AMD EPYC).", "rev-vdW-DF2 points that settle a minimum, and its search for lower states, in the DFT code, 5 runs (97 atoms): 967 to 2,587 s each on 16 vCPUs (AMD EPYC).", "rev-vdW-DF2 single point of a clean slab, with the search for lower states, in the DFT code (96 atoms): 542 s on 16 vCPUs (AMD EPYC).", "rev-vdW-DF2 states of a free atom in the DFT code (1 atoms): 27 s on 8 vCPUs (AMD EPYC).", "r²SCAN+rVV10 single point of a clean slab, with the search for lower states, in the DFT code (96 atoms): 1,114 s on 32 vCPUs (AMD EPYC).", "r²SCAN+rVV10 states of a free atom in the DFT code (1 atoms): 32 s on 8 vCPUs (AMD EPYC).", "r²SCAN+rVV10 points that settle a minimum, and its search for lower states, in the DFT code (97 atoms): 3,278 s on 32 vCPUs (Intel Xeon).", "RPBE relaxation of a clean slab, 2 runs (96 atoms): 728 to 980 s each on 16 vCPUs (AMD EPYC).", "RPBE single point of a clean slab, with the search for lower states, in the DFT code (96 atoms): 894 s on 16 vCPUs (AMD EPYC).", "RPBE states of a free atom in the DFT code (1 atoms): 16 s on 8 vCPUs (AMD EPYC).", "RPBE points that settle a minimum, and its search for lower states, in the DFT code (97 atoms): 1,933 s on 32 vCPUs (AMD EPYC)."]}